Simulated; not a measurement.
{"formula": "CsYSnTe3", "space_group": "P2_1/m", "property": "band gap", "method": {"name": "HSE06, without phonons or spin–orbit coupling, but for the values that name the coupling", "program": "dft", "known_error": "In our tests on 150 semiconductors to which it gave 1 to 4 eV, HSE06 missed the measured gap by 0.3 eV on average, and was up to about 1 eV too narrow in ionic ones."}, "notes": ["HSE06's band edges were sought on its k-mesh, at points where the ground state's bands lie at or near their edges, and where its own levels pointed to a narrower gap. So a place that symmetry doesn't fix is usually taken from those bands, and is only rough.", "The change that spin–orbit coupling makes to the gap is from HSE06 made self-consistent with it.", "In our tests on 16 gaps under 4 eV, HSE06 with the coupling was 0.2 eV narrower than measured on average, and it can be 1 eV narrower in an ionic crystal.", "Coordinates of k are in the reciprocal axes of the conventional cell."], "structure": {"cell": {"a": 9.72, "b": 4.41, "c": 12.057, "beta": 111.34}, "sites": [["Cs", "2e", 0.2224, 0.25, 0.2711], ["Y", "2e", 0.6296, 0.25, 0.1557], ["Sn", "2e", 0.1276, 0.25, 0.5539], ["Te", "2e", 0.1278, 0.25, 0.7891], ["Te", "2e", 0.6039, 0.25, 0.8965], ["Te", "2e", 0.6579, 0.25, 0.4233]], "relaxed_in": "r²SCAN+rVV10", "starting_structure": "a calculated one from the Alexandria database"}, "values": {"band_gap_eV": 1.37, "gap_type": "indirect, but nearly direct", "valence_top_at": "near k = (0, 0.05, 0)", "conduction_bottom_at": "Γ", "least_direct_gap_eV": 1.38, "least_direct_gap_at": "Γ", "band_gap_with_spin_orbit_eV": 1.24, "gap_type_with_spin_orbit": "direct, or nearly so", "least_direct_gap_with_spin_orbit_eV": 1.24}, "ground_state": {"method": "r²SCAN+rVV10", "program": "dft", "energy_above_hull_meV_per_atom": 6, "band_gap_eV": 1.13, "band_gap_with_spin_orbit_eV": 1.01, "magnetic_order": "none"}, "notes_on_the_results": {"notes": ["At their nearest, the two edges' k-points lie 0.07 Å⁻¹ apart."]}, "run_times": {"this_property": ["HSE06 single point with band energies (12 atoms, 36 k-points, bands at 3 k-points): 29 s on 32 vCPUs (Intel Xeon).", "HSE06 single point with band energies (12 atoms, 12 k-points, bands at 1 k-point): 11 s on 16 vCPUs (Intel Xeon).", "HSE06+SOC single point with band energies (12 atoms, 12 k-points, bands at 1 k-point): 86 s on 32 vCPUs (Intel Xeon).", "Together these used 64 vCPU-minutes."]}}